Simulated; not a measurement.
{"formula": "La6Ge2BiSe3", "space_group": "C2/m", "property": "orbital make-up of the electronic states", "method": {"name": "r²SCAN+rVV10, with Löwdin's projections of the states", "program": "our DFT code", "known_error": "In our tests on 61 crystals, our DFT code and VASP agreed within 0.05 eV on a centre and 1 point on a share nine times in ten, but another choice of orbitals often changes a share by 10 to 60% of itself, and typically moves a centre by 0.1 eV, or by 0.3 for an early metal's d and 0.7 for a metal's p."}, "notes": ["Our DFT code projects the states on free atoms' orbitals, made orthogonal by Löwdin's method, and our own script averages over energy, so counts and shares are approximate.", "A shell's centre is the mean energy of the middle 80% of its filled states, over all its element's atoms, and its marks are the means around their 10% and 90% points. Its count includes its share of the bonds, so a formally empty shell has one too.", "Energies are from the Fermi level, and states are counted down to −12 eV, or −17 for La 5d, Ge 4s, Ge 4p, Bi 6s, Bi 6p and Se 4p. A shell may have gaps between its marks, so its centre is a mean and needn't be a level. Weight in a distant band can pull a mark far out, and the centre too.", "Densities of states are of both spins, and are converged to about 5%, except beside narrow peaks and in dips. Those at the Fermi level are averaged over about 0.1 eV, so beside a steep edge they take in its tail.", "The rest of the states lies in shells that aren't named, such as most elements' outer s, or in no orbital, as between the atoms. Most metals' empty p shells aren't projected on, so their neighbours' counts and shares take in part of that weight.", "The d shell of La is wide enough to take in part of the neighbours' states, so its weight in the filled states and at the Fermi level can be too high.", "The f shell of La is empty in the free atom, so its count is mixed in from other states, and its weight in the filled states and at the Fermi level depends much on the projection.", "These states are calculated without spin–orbit coupling, which would split Bi 6p and Se 4p."], "values": {"filled_shells": {"La 5d": {"electrons_per_atom": 2.0, "centre_eV": null, "lower_mark_eV": null, "upper_mark_eV": -0.7}, "La 4f": {"electrons_per_atom": 0.2, "centre_eV": -1.82, "lower_mark_eV": -4.4, "upper_mark_eV": -0.5}, "Ge 4s": {"electrons_per_atom": 1.4, "centre_eV": -7.49, "lower_mark_eV": -7.6, "upper_mark_eV": -7.0}, "Ge 4p": {"electrons_per_atom": 3.0, "centre_eV": -1.2, "lower_mark_eV": -1.9, "upper_mark_eV": -0.8}, "Bi 6s": {"electrons_per_atom": 1.5, "centre_eV": -10.62, "lower_mark_eV": -10.7, "upper_mark_eV": -10.5}, "Bi 6p": {"electrons_per_atom": 3.6, "centre_eV": -2.05, "lower_mark_eV": -3.0, "upper_mark_eV": -1.3}, "Se 4p": {"electrons_per_atom": 4.6, "centre_eV": -3.92, "lower_mark_eV": -4.4, "upper_mark_eV": -3.1}}, "states_at_the_fermi_level_per_eV_per_atom": 0.23, "mean_states_per_eV_per_atom_in_ranges_from_the_fermi_level": {"−1.5 to 0 eV": 0.65, "−0.3 to 0 eV": 0.19, "0 to 0.3 eV": 0.33, "0 to 1.5 eV": 0.63}, "shares_at_the_fermi_level_percent": {"La 5d": 73, "La 4f": 10, "Ge 4p": 7, "Se 4p": 4, "Bi 6p": 3, "the rest": 4}, "states_at_the_fermi_level_per_eV_per_atom_of_its_element": {"La 5d": 0.34, "La 4f": 0.045, "Ge 4s": 0.001, "Ge 4p": 0.1, "Bi 6s": 0.001, "Bi 6p": 0.075, "Se 4p": 0.037}}, "structure": {"cell": {"a": 19.212, "b": 4.429, "c": 8.84, "beta": 102.52}, "sites": [["La", "4i", 0.1697, 0, 0.5782], ["La", "4i", 0.1712, 0, 0.0965], ["La", "4i", 0.4955, 0, 0.7379], ["Ge", "4i", 0.3332, 0, 0.666], ["Bi", "2a", 0, 0, 0], ["Se", "2c", 0, 0, 0.5], ["Se", "4i", 0.3355, 0, 0.1664]], "relaxed_in": "r²SCAN+rVV10", "starting_structure": "a calculated one from the Alexandria database"}, "ground_state": {"method": "r²SCAN+rVV10", "program": "our DFT code", "energy_above_hull_meV_per_atom": 29, "magnetic_order": "none"}, "notes_on_the_results": {"notes": ["Part of La 5d lies far down, among the s bands, which pull its lower mark down to −7.6 eV, and can pull its centre too, which comes out at −2.51 eV, so neither is given as a value.", "Within 1.5 eV of the Fermi level the density of states, per eV and atom and averaged over about 0.1 eV, is highest (1.34) at −1.15 eV. It stays above half of that from −1.63 to −0.78 eV, which reaches beyond those 1.5 eV. Within 1.5 eV of the Fermi level it is lowest (0.098) at −0.50 eV."]}, "run_times": {"this_property": ["Our DFT code, r²SCAN+rVV10 single point with density of states (12 atoms, 256 k-points, 1,800-point k-mesh for the density of states): 2.3 min on 16 vCPUs (AMD EPYC)."]}}